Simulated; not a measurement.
{"formula": "In7Te10", "space_group": "R32", "property": "surface energy and band edges", "of": {"face": "(1 0 -1 1)", "terminations": ["InTe0.5 (out of In2Te2), with InTe2 at 1.05 Å, In at 1.91 Å, Te at 2.22 Å, In at 2.74 Å, 2 Te at 2.84 Å, In at 3.02 Å, In at 3.32 Å, Te at 3.54 Å, Te at 3.82 Å, Te at 4.59 Å, Te at 5.37 Å, Te at 5.64 Å, In at 5.86 Å, In at 6.17 Å, 2 Te at 6.35 Å, In at 6.44 Å, Te at 6.96 Å, In at 7.27 Å, InTe2 at 8.13 Å, In2Te2 at 9.21 Å and Te at 9.96 Å beneath it as cut", "InTe1.5 (out of In2Te2), with Te at 0.73 Å beneath it as cut"]}, "method": {"name": "r²SCAN+rVV10 on a slab, with HSE06 for the band edges that are marked so", "program": "dft", "known_error": "In our tests on ten faces, ionisation energies were on average 0.4 eV off in HSE06 and 0.8 in r²SCAN, and up to 1.1 and 1.7 too low (MgO), and seven faces' affinities 0.3 and 0.4 eV off on average, and up to 0.9 and 1.2; the surface energy is untested."}, "notes": ["The band edges are the crystal's own, and leave out the face's states in the gap, which either side may hold.", "The cut isn't flat, but goes round some atoms.", "The cut breaks 5.2 In–Te (2.74 to 2.87 Å) and 0.4 In–In (2.78 Å) bonds per nm², for the two new faces together.", "The slab's two sides differ, so its energy and stress are their means, and any pair of numbers is in the order of the terminations.", "The slab is bare and stoichiometric. A learned potential (PET-OMat) chose its cut and starting positions, from which r²SCAN+rVV10 relaxed it, with its middle held. A reconstruction may have been missed.", "The remaining notes are on the crystal's structure and ground state.", "The gap in r²SCAN+rVV10 is typically 20 to 30% too narrow, by our tests.", "With spin–orbit coupling a gap in r²SCAN+rVV10 is usually too narrow, so it needn't be nearer the real one than the gap without."], "caution": "Some of these results are doubtful; see the notes after them.", "structure": {"cell": {"a": 14.998, "c": 19.016}, "sites": [["In", "6c", 0, 0, 0.073], ["In", "18f", -0.001, 0.5789, 0.2512], ["In", "18f", 0.0833, 0.8884, 0.2699], ["Te", "6c", 0, 0, 0.3362], ["Te", "9d", 0.402, 0, 0], ["Te", "9e", 0.8366, 0, 0.5], ["Te", "18f", 0.0297, 0.5642, 0.398], ["Te", "18f", 0.0444, 0.1933, 0.1299]], "relaxed_in": "r²SCAN+rVV10", "starting_structure": "a measured one from the Crystallography Open Database", "slab": {"atoms": 136, "thickness_A": 21.5, "surface_cell": {"a": 10.73, "b": 21.46, "gamma": 88.7}}}, "values": {"mean_surface_energy_J_per_m2": 0.51, "ionisation_energy_eV": [5.21, 5.47], "electron_affinity_eV": [3.86, 4.12], "ionisation_energy_hse06_eV": [5.42, 5.7], "electron_affinity_hse06_eV": [3.7, 3.98], "filled_surface_states_above_valence_top_eV": 0.37, "empty_surface_states_below_conduction_bottom_eV": 0.52, "mean_tensile_surface_stress_averaged_over_directions_N_per_m": 0.1, "outer_atoms_move_out_from_slab_middle_A": [{"Te": -0.06, "In": {"least": -0.53, "greatest": 0.05}}, {"Te": {"least": -0.08, "greatest": 0.14}, "In": {"least": -1.07, "greatest": -0.84}}]}, "ground_state": {"method": "r²SCAN+rVV10", "program": "dft", "energy_above_hull_meV_per_atom": 0, "magnetic_order": "none"}, "notes_on_the_results": {"notes": ["Relaxing forms new Te–Te bonds of 2.79 Å.", "It moves In atoms by up to 2.4 Å, so the values are of a face that has rearranged, and may no longer end as it was cut.", "The values leave out spin–orbit coupling, which takes the crystal's gap from 1.35 to 1.24 eV, and can move both band edges.", "Another cut of this face, which the learned potential puts about as low or lower, wasn't calculated to the end or failed a check.", "The remaining notes are on the crystal's structure and ground state.", "The ground state's band edges weren't searched for again with spin–orbit coupling, so its gap with that may be too wide."]}, "run_times": {"this_property": ["The learned potential PET-OMat, first guess at the structure, which DFT may not use (34 atoms): 9 s on 4 vCPUs (AMD EPYC).", "The learned potential PET-OMat, screening and relaxations of candidate slabs, 4 runs: from 1.9 min (at most 128 atoms, 1 face) to 12 min (at most 128 atoms, 13 faces) on 16 vCPUs (AMD EPYC), summing to 27 min.", "r²SCAN+rVV10 single point, 20 runs: from 20 s (34 atoms, 16 k-points) to 11 min (136 atoms, 6 k-points, cell with vacuum) on 16 vCPUs, summing to 65 min.", "r²SCAN+rVV10 single point (34 atoms, 12 k-points): 50 s on 4 vCPUs (AMD EPYC).", "r²SCAN+rVV10 single point (136 atoms, 18 k-points, cell with vacuum): 15 min on 32 vCPUs (Intel Xeon).", "r²SCAN+rVV10 relaxation in a fixed cell, 6 runs (cell with vacuum): from 94 s (68 atoms, 4 k-points, 6 steps) to 18 min (136 atoms, 6 k-points, 11 steps) on 16 vCPUs (AMD EPYC), summing to 33 min.", "r²SCAN+rVV10 relaxation in a fixed cell (170 atoms, 4 k-points, cell with vacuum, 10 steps): 9.2 min on 32 vCPUs (AMD EPYC).", "r²SCAN+rVV10 single point with band energies, 3 runs: from 21 s (34 atoms, 3×3×3 k-mesh, bands at 1 k-point) to 11 min (136 atoms, 6 k-points, bands at 10 k-points, cell with vacuum) on 16 vCPUs (AMD EPYC), summing to 19 min.", "r²SCAN+rVV10 single point with band energies (170 atoms, 4 k-points, bands at 9 k-points, cell with vacuum): 11 min on 32 vCPUs (AMD EPYC).", "r²SCAN+rVV10 single point with band energies (34 atoms, 2×2×2 k-mesh, bands at 1 k-point): 30 s on 4 vCPUs (AMD EPYC).", "HSE06 single point with band energies (34 atoms, 4 k-points, bands at 3 k-points): 74 s on 32 vCPUs (AMD EPYC).", "HSE06 single point (68 atoms, 2 k-points, cell with vacuum): 24 min on 32 vCPUs (AMD EPYC).", "Together these used 71 vCPU-hours.", "These runs were for 5 cuts of its faces together."]}}